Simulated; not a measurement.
{"formula": "Yb6Cl13", "space_group": "C2/c", "property": "relaxed structure and formation energy", "method": {"name": "r²SCAN", "program": "our DFT code", "known_error": "On oxides and halides in our tests, it missed measured formation enthalpies by 0.07 eV per atom and volumes by 1% on average. Its competing phases and elements may have used any of our builds. Put on one zero, their energies agreed within 0.13 meV per atom in nine of ten, but about one magnetic run in fifty ended in another state."}, "notes": ["The values with spin–orbit coupling rest on a further run, with no atom moved and the spins started along c. All the others leave it out. In our tests on six compounds, our DFT code and VASP differed by 0.01 eV per atom on average in the coupling's effect on the formation energy.", "The hull is built from a list of measured and predicted phases of these elements, in the same method. Most of those were relaxed by a learned potential and then loosely by DFT, which in a few left the potential's cell as it was.", "A label such as Yb1 counts that element's sites, in the structure's order.", "The formation energy is relative to fcc Yb and Cl₂ molecules.", "Our list of phases has no other structure of this formula, so none was compared.", "r²SCAN binds trivalent Yb too weakly, by about 0.6 eV for each Yb atom beyond its usual error, and divalent YbCl₂ by 0.4, in our tests against measurement.", "r²SCAN can give a metal moments that are too large, or that the real one lacks, and can choose the wrong order."], "caution": "Some of these results are doubtful; see the notes after them.", "values": {"formation_energy_eV_per_atom": -2.658, "energy_above_hull_meV_per_atom": 0, "cohesive_energy_eV_per_atom": 4.18, "band_gap_eV": 0.0, "states_at_fermi_level_per_eV_per_atom": null, "unenhanced_sommerfeld_coefficient_mJ_per_K2_per_mol_of_atoms": null, "density_g_per_cm3": 5.39, "volume_Å3_per_atom": 24.31, "magnetic_order": "ferromagnetic", "kind_of_order_is_decided_in_this_method": false, "net_moment_μB_per_formula_unit": 1.0, "formation_energy_with_spin_orbit_eV_per_atom": -2.643, "band_gap_with_spin_orbit_eV": 0.0, "states_at_fermi_level_with_spin_orbit_per_eV_per_atom": null, "dimensions_of_bonding": 3, "is_polar": false, "nearest_neighbours_Å": {"Yb–Cl": 2.7}, "neighbours": {"Yb1": "8 Cl at 2.70 to 3.15 Å", "Yb2 and Yb3": "7 Cl at 2.72 to 3.01 Å [more Cl from 3.73 Å]", "Cl1 and Cl3": "4 Yb at 2.83 to 2.90 Å", "Cl2": "3 Yb (2 at 2.70 and 1 at 3.15 Å, the nearest two 131° apart)", "Cl4 and Cl6": "3 Yb at 2.72 to 2.92 Å", "Cl5": "4 Yb at 2.83 to 3.01 Å", "Cl7": "3 Yb (1 at 2.74, 1 at 2.75 and 1 at 2.79 Å)"}, "lowest_mixture_of_other_formulas": [{"formula": "Yb8Cl17", "space_group": "C2/c", "share_of_atoms": 0.94, "formation_energy_eV_per_atom": -2.651, "structure_is_from": "the Materials Project"}, {"formula": "YbCl3", "space_group": "C2/m", "share_of_atoms": 0.06, "formation_energy_eV_per_atom": -2.337, "structure_is_by_analogy": true}], "energy_above_that_mixture_meV_per_atom": -26}, "measured": ["Measured: density 5.34 g/cm³ (X-ray density)."], "structure": {"cell": {"a": 41.306, "b": 6.499, "c": 6.957, "beta": 98.49}, "sites": [["Yb", "8f", 0.0394, 0.2319, 0.4883], ["Yb", "8f", 0.121, 0.2259, 0.1534], ["Yb", "8f", 0.2044, 0.2254, 0.6207], ["Cl", "4e", 0, 0.9364, 0.25], ["Cl", "8f", 0.0336, 0.3818, 0.1224], ["Cl", "8f", 0.0802, 0.0611, 0.8196], ["Cl", "8f", 0.1044, 0.4044, 0.4826], ["Cl", "8f", 0.1618, 0.0556, 0.899], ["Cl", "8f", 0.1795, 0.4324, 0.2816], ["Cl", "8f", 0.2427, 0.0186, 0.3834]], "relaxed_in": "r²SCAN", "before_relaxation": {"source": "a calculated one from the Materials Project", "space_group": "P-1", "cell": {"a": 6.593, "b": 6.88, "c": 20.915, "alpha": 82.18, "beta": 81.19, "gamma": 89.96}, "sites": [["Yb", "2i", 0.0198, 0.3757, 0.4069], ["Yb", "2i", 0.1036, 0.8475, 0.2437], ["Yb", "2i", 0.1817, 0.5069, 0.0811], ["Yb", "2i", 0.2613, 0.9902, 0.9199], ["Yb", "2i", 0.3406, 0.6522, 0.7586], ["Yb", "2i", 0.4245, 0.1211, 0.5935], ["Cl", "2i", 0.0187, 0.8226, 0.8389], ["Cl", "2i", 0.0582, 0.251, 0.0001], ["Cl", "2i", 0.1073, 0.897, 0.6757], ["Cl", "2i", 0.1334, 0.3196, 0.8393], ["Cl", "2i", 0.2137, 0.3979, 0.6762], ["Cl", "2i", 0.2253, 0.3846, 0.5135], ["Cl", "2i", 0.2564, 0.7135, 0.3593], ["Cl", "2i", 0.2608, 0.8859, 0.5127], ["Cl", "2i", 0.3066, 0.519, 0.2091], ["Cl", "2i", 0.3647, 0.8695, 0.0645], ["Cl", "2i", 0.388, 0.2158, 0.3574], ["Cl", "2i", 0.4257, 0.6254, 0.9302], ["Cl", "2i", 0.4894, 0.0171, 0.2082]]}}, "notes_on_the_results": {"notes": ["DFT reaches this structure both by itself and after a learned potential has taken the relaxation's first steps. No distortion of lower symmetry was looked for, except any that an order of spins or orbitals brings, so the crystal may be unstable against one.", "The crystal's relaxation began in space group P-1 with 38 atoms in the primitive cell, and ended within 0.03 Å of the higher symmetry of space group C2/c.", "Through its 8 Cl, Yb1 shares a face with 1 Yb, edges with 6 Yb, and corners with 5 Yb. Through its 7 Cl, Yb2 shares edges with 6 Yb, and corners with 6 Yb. Through its 7 Cl, Yb3 shares edges with 5 Yb, and corners with 6 Yb.", "The magnetic order is undecided, since the lowest states are too close to rank with confidence.", "Any gap is under 0.05 eV. Its Fermi level lies less than 0.1 eV below a gap of about 2.2 eV, with 2 holes between them for every 38 atoms. r²SCAN puts ytterbium's filled 4f states too high, which often closes a gap, and then makes its magnetic order unreliable. In that functional the crystal's electrons nearly fill whole bands, so the real one may well be a semiconductor.", "Spin–orbit coupling takes its largest spin moment from 0.17 to 0.08 μB.", "Its moment on Yb probably comes from its 4f states lying too high, since divalent Yb has none.", "No value is given for the states at the Fermi level or the Sommerfeld coefficient, since the states vary too steeply with energy there for an average to describe them."]}, "run_times": {"relaxation_and_ground_state": ["The learned potential PET-MAD, first guess at the structure, which DFT may not use (38 atoms): 13 s on 4 vCPUs (AMD EPYC).", "Our DFT code, r²SCAN single point, 70 runs: from 17 s (38 atoms, 30 k-points, light settings) to 3.7 min (38 atoms, 30 k-points, spin-polarised, light settings) on 16 vCPUs, summing to 79 min.", "Our DFT code, r²SCAN relaxation, 8 runs: from 44 s (38 atoms, 18 k-points, spin-polarised, 4 steps) to 9.8 min (76 atoms, 30 k-points, spin-polarised, 5 steps) on 16 vCPUs, summing to 31 min.", "Our DFT code, r²SCAN single point with band energies, 3 runs (38 atoms, 112 k-points, spin-polarised): from 2.5 min (bands at 23 k-points) to 5.2 min (bands at 84 k-points) on 16 vCPUs, summing to 13 min.", "Our DFT code, r²SCAN single point with density of states (38 atoms, 30 k-points, 240-point k-mesh for the density of states, spin-polarised): 2.1 min on 16 vCPUs (AMD EPYC).", "Our DFT code, r²SCAN+SOC single point with density of states (38 atoms, 30 k-points, 240-point k-mesh for the density of states): 8.0 min on 16 vCPUs (AMD EPYC).", "Together these used 36 vCPU-hours."]}}